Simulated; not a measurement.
{"subject": "Diffusion of Zr in place of Si, with one Si vacancy, along the (211) twin boundary of WSi2 (C11b)", "series": ["Vacancies, alone or with a guest, diffusing along the (211) twin boundary of WSi2 (C11b), in which the moving element changes", "Diffusion of Zr in place of Si, with one Si vacancy, along grain boundaries of WSi2 (C11b), in which the boundary changes"], "method": "Plane-wave PAW r²SCAN, at a cutoff of 330 eV, with no spin–orbit coupling, zero-point energy, tunnelling or entropy. The periodic cell has 162 sites and one defect, 8.4 Å from its images. Its size is fixed, as are the atoms at its second boundary, 12.9 Å away. The perfect crystal's cell has 81 sites, and meshes that are about as dense. The perfect crystal's lowest form was also relaxed in r²SCAN in a cell of 432 sites. That changes its lowest energy by -0.51 eV in r²SCAN, -0.44 eV in PBEsol and -0.44 eV in RPBE, and the segregation energies count from there. The perfect crystal's barriers are still the smaller cell's. A learned potential proposed the defect's forms and the hops between them, some of several atoms at once, within about 4.5 Å of the boundary. An optimiser of ours then relaxed on r²SCAN's forces the forms that might be lowest, and the forms and saddles of the lowest routes, aiming at 0.03 eV/Å, on 4 k-points and with a Gaussian smearing of 0.25 eV. Those runs had no spin. It passed by those of the host's hops that the potential, corrected by the case's DFT results, put about 0.3 eV or more under their route's top. Hops in which atoms pass from site to site in a ring round the cell, or that take an antisite about half its width from the rest of the defect, were left out. Each relaxed hop was traced from end to end, in steps that move no atom by more than about 1 Å, so a short one may have no points but its ends and its top. No frequencies were calculated. Each energy is a single point on 27 k-points, with a search for lower electronic states, extrapolated from a smearing of 0.15 eV. There the program solves a few k-points and interpolates to the rest, and the search's trials take a coarser mesh. The other methods are such single points on r²SCAN's deciding structures, on 27 k-points, scaled to their own volume of WSi2: PBEsol (330 eV, lengths × 0.9988) and RPBE (330 eV, lengths × 1.011). Lengths, charges and moments are r²SCAN's. A route is a chain of hops that carries Zr on without end, at least partly along the named direction, and its migration barrier is its highest point over that defect's lowest form. A guest and its vacancy or extra atom travel together, within about half the cell's width, so routes on which they part are left out. Of the host's atoms only Si was sent from site to site, so forms and routes with antisites weren't sought, though any that turned up count. They could raise or lower the barrier. Each migration barrier counts from the lowest state in its own cell, so where the boundary binds the mover it can have a higher one than the crystal and still carry more.", "known_errors": "In random cases without a gap, a second search, twice as hard and on another potential, changed the easiest direction's value by 0.03 eV on average (2% of the mean value), and by over 0.1 eV in 4 of 32, and the other direction's by 0.02 eV on average (1% of the mean value), and by over 0.1 eV in 3 of 32. In tests, mostly of metals' grain boundaries, a new search in a cell of about twice the area changed the easiest direction's value by 0.15 eV on average (8% of the mean value), and by over 0.1 eV in 7 of 12, and the other direction's by 0.13 eV on average (6% of the mean value), and by over 0.1 eV in 3 of 11. One ordered boundary or interface at 0 K isn't a real one, which is more disordered and has many routes. In MoSi2 and WSi2 a defect's energy can converge slowly with the cell's size. So a weak binding's sign may differ at a lower coverage. ", "lab_check": "Too few measurements could be compared to pass or fail our migration barriers in conducting compounds. The mean error of r²SCAN was 1.56 eV for 3 loosely measured activation energies of guests in films of TiN (205% of their size, with all of ours too high). Such measurements disagree widely, and a film may have open gaps between its grains.", "clean_boundary": {"method": "r²SCAN", "crystal": "C11b", "disorientation_deg": 42.16, "energy_J_m2": 1.596, "excess_volume_A": 0.22, "work_of_separation_J_m2": 3.33, "roomiest_hole_radius_A": 2.23, "roomiest_hole_radius_in_the_bulk_A": 1.74, "repeat_in_coincidence_cells": 1, "found_by": "A search of 1,173 trials on interatomic potentials, ranked by the learned PET-MAD, varied the grains' slide, the boundary's number of atoms and its repeat, at the crystal's composition. r²SCAN relaxed the lowest candidates, and this is the lowest of those that ended soundly, or the simplest that ties with it."}, "in_the_perfect_crystal": [{"defect": "Zr in place of Si, with one Si vacancy", "searched": {"PET-MAD": {"starts": 42, "forms": 11, "paths": 26}, "r²SCAN": {"forms": 2, "paths": 2}}, "forms": [{"form": "A", "Zr": {"neighbours_A": {"W": [2.54, 2.59, 2.93, 2.93], "Si": [2.65, 2.65, 2.75, 2.75, 2.93, 3.08]}, "next_atom_beyond_those_A": 3.39, "Voronoi_volume_A3": 17.1, "from_the_nearest_Si_site_A": 0.78, "Bader_charge_e": 1.39}, "emptiest_Si_site_before_it_was_emptied": {"neighbours_A": {"Si": [2.58, 2.63, 2.63, 2.63, 2.63, 3.21, 3.21, 3.21, 3.21], "W": [2.61, 2.61, 2.61, 2.61, 2.61]}, "next_atom_beyond_those_A": 4.12, "Voronoi_volume_A3": 13.4}, "nearest_atom_to_that_site_now_A": 1.85, "Zr_to_that_A": 1.85, "over_the_lowest_form_eV": {"r²SCAN": 0.0}}, {"form": "B", "Zr": {"neighbours_A": {"W": [2.66, 2.74, 2.74, 2.74, 2.74], "Si": [2.68, 2.68, 2.69, 2.7, 2.7, 3.18, 3.18, 3.26]}, "next_atom_beyond_those_A": 4.09, "Voronoi_volume_A3": 14.9, "from_the_nearest_Si_site_A": 0.08, "Bader_charge_e": 1.35}, "emptiest_Si_site_before_it_was_emptied": {"neighbours_A": {"Si": [2.58, 2.63, 2.63, 2.63, 2.63, 3.21, 3.21, 3.21, 3.21], "W": [2.61, 2.61, 2.61, 2.61, 2.61]}, "next_atom_beyond_those_A": 4.12, "Voronoi_volume_A3": 13.4}, "nearest_atom_to_that_site_now_A": 2.47, "Zr_to_that_A": 3.2, "over_the_lowest_form_eV": {"r²SCAN": 1.55}}], "main_hops": [{"hop": 1, "between_forms": ["A", "B"], "atoms_that_move_A": [["Si", 2.45]], "Si_at_the_top": {"neighbours_A": {"Si": [2.38, 2.53, 2.98], "W": [2.4, 2.51, 2.63], "Zr": [2.72]}, "next_atom_beyond_those_A": 3.02, "Voronoi_volume_A3": 16.2, "Bader_charge_e": -0.08}, "top_over_its_two_ends_eV": {"r²SCAN": [1.76, 0.21]}, "top_over_the_lowest_form_eV": {"r²SCAN": 1.76}}], "lowest_route_in_any_direction": {"hops_in_a_repeat": 10, "repeat_A": 4.54, "highest_hop": 1, "migration_barrier_eV": {"r²SCAN": 1.76, "PBEsol": 1.73, "RPBE": 1.65}}}], "at_the_boundary": [{"defect": "Zr in place of Si, with one Si vacancy", "searched": {"PET-MAD": {"starts": 169, "forms": 130, "paths": 104}, "r²SCAN": {"forms": 7, "paths": 4}}, "forms": [{"form": "A", "Zr": {"height_A": 0.02, "neighbours_A": {"Si": [2.65, 2.66, 2.8, 2.8, 2.82], "W": [2.89, 2.91, 2.95, 2.96, 2.97]}, "next_atom_beyond_those_A": 3.46, "Voronoi_volume_A3": 18.2, "from_the_nearest_Si_site_A": 1.28, "Bader_charge_e": 1.47}, "emptiest_Si_site_before_it_was_emptied": {"height_A": 1.21, "neighbours_A": {"Si": [2.43, 2.51, 2.62, 2.67, 2.73], "W": [2.48, 2.6, 2.61, 2.67]}, "next_atom_beyond_those_A": 3.06, "Voronoi_volume_A3": 13.9}, "nearest_atom_to_that_site_now_A": 1.31, "Zr_to_that_A": 1.31, "over_the_lowest_form_eV": {"r²SCAN": 0.0}}, {"form": "B", "Zr": {"height_A": 0.15, "neighbours_A": {"Si": [2.65, 2.68, 2.76, 2.79, 3.04, 3.26], "W": [2.72, 2.77, 2.78, 2.84, 3.07]}, "next_atom_beyond_those_A": 3.34, "Voronoi_volume_A3": 17.1, "from_the_nearest_Si_site_A": 0.17, "Bader_charge_e": 1.4}, "emptiest_Si_site_before_it_was_emptied": {"height_A": 1.21, "neighbours_A": {"Si": [2.43, 2.51, 2.62, 2.67, 2.73], "W": [2.48, 2.6, 2.61, 2.67]}, "next_atom_beyond_those_A": 3.06, "Voronoi_volume_A3": 13.9}, "nearest_atom_to_that_site_now_A": 2.29, "Zr_to_that_A": 2.6, "over_the_lowest_form_eV": {"r²SCAN": 1.11}}, {"form": "C", "Zr": {"height_A": 0.99, "neighbours_A": {"Si": [2.46, 2.7, 2.77, 2.77], "W": [2.71, 2.74, 2.78, 2.81]}, "next_atom_beyond_those_A": 3.13, "Voronoi_volume_A3": 17.5, "from_the_nearest_Si_site_A": 0.27, "Bader_charge_e": 1.33}, "emptiest_Si_site_before_it_was_emptied": {"height_A": 0.0, "neighbours_A": {"Si": [2.57, 2.67, 2.67, 2.73, 2.73], "W": [2.63, 2.63, 2.7, 2.75]}, "next_atom_beyond_those_A": 3.18, "Voronoi_volume_A3": 15.3}, "nearest_atom_to_that_site_now_A": 2.35, "Zr_to_that_A": 2.58, "over_the_lowest_form_eV": {"r²SCAN": 2.92}}], "main_hops": [{"hop": 1, "between_forms": ["B", "C"], "atoms_that_move_A": [["Zr", 2.46]], "Zr_at_the_top": {"height_A": 0.79, "neighbours_A": {"Si": [2.49], "W": [2.57, 2.59, 2.61]}, "next_atom_beyond_those_A": 3.17, "Voronoi_volume_A3": 19.3, "Bader_charge_e": 1.21}, "top_over_its_two_ends_eV": {"r²SCAN": [2.82, 1.01]}, "top_over_the_lowest_form_eV": {"r²SCAN": 3.93}}], "lowest_route_along_[1-20]": {"hops_in_a_repeat": 7, "repeat_A": {"[1-20]": 2.15, "[21-5]": 3.97}, "highest_hop": 1, "migration_barrier_eV": {"r²SCAN": 3.93, "PBEsol": 3.81, "RPBE": 3.63}}, "lowest_route_along_[21-5]": {"hops_in_a_repeat": 7, "repeat_A": {"[1-20]": 2.15, "[21-5]": 3.97}, "highest_hop": 1, "migration_barrier_eV": {"r²SCAN": 3.93, "PBEsol": 3.81, "RPBE": 3.63}}}], "result": {"in the perfect crystal": {"migration_barrier_eV": {"r²SCAN": 1.76, "PBEsol": 1.73, "RPBE": 1.65}}, "along [1-20]": {"migration_barrier_eV": {"r²SCAN": 3.93, "PBEsol": 3.81, "RPBE": 3.63}}, "along [21-5]": {"migration_barrier_eV": {"r²SCAN": 3.93, "PBEsol": 3.81, "RPBE": 3.63}}, "segregation_energy_eV_negative_if_bound": {"r²SCAN": -2.77, "PBEsol": -2.66, "RPBE": -2.41}, "easiest_direction_less_the_perfect_crystal_eV": {"r²SCAN": 2.17, "PBEsol": 2.09, "RPBE": 1.98}, "agreement": "The methods agree on the sign. In r²SCAN, PBEsol and RPBE the migration barrier is higher along the boundary. They span 0.19 eV, or 9% of the largest.", "log10_rates": {"about": "The common logarithm of (kT/h) exp(−E/kT), per second, with that migration barrier as E. The prefactor is assumed, and entropies and correlation are left out, so it may be off by a few powers of ten. It's for a defect that is already there.", "at_100_C": {"easiest direction": {"r²SCAN": -40.2, "PBEsol": -38.6, "RPBE": -36.1, "spread": 4.1}, "perfect crystal": {"r²SCAN": -10.9, "PBEsol": -10.5, "RPBE": -9.4, "spread": 1.5}}, "at_400_C": {"easiest direction": {"r²SCAN": -16.3, "PBEsol": -15.4, "RPBE": -14.0, "spread": 2.3}, "perfect crystal": {"r²SCAN": -0.0, "PBEsol": 0.2, "RPBE": 0.8, "spread": 0.8}}}}, "structures": {"of": "Zr in place of Si, with one Si vacancy, at the boundary, relaxed in r²SCAN", "cell_A": [[9.3358, 3.9674, 0.0], [-2.8725, 7.9348, 0.0], [0.0, 0.0, 25.8618]], "boundary_at_z_A": 12.93, "symbols": "W W W W W W W W W Si Si Si Si Si Si Si Si Si Si Si Si Si Si Si Si Si Si W W W W W W W W W W W W W W W W W W W W W W W W W W W W W W W W W W W W W W W W W W W W W Si Si Si Si Si Si Si Si Si Si Si Si Si Si Si Si Si Si Si Si Si Si Si Si Si Si Si Si Si Si Si Si Si Si Si Si Si Si Si Si Si Si Si Si Si Si Si Si Si Si Si Si Si Si Si Si Si Si Si Si Si Si Si Si Si Si Si Si Si Si Si Si Si Si Si Si Si Si Si Si Si Si Si Si Si Si Si Si Zr", "lowest_form_A": [[5.83, -1.08, 0.0], [2.89, -0.89, 1.57], [2.89, -0.89, 24.29], [7.98, 2.88, 0.0], [5.04, 3.08, 1.57], [5.04, 3.08, 24.29], [10.14, 6.85, 0.0], [7.2, 7.05, 1.57], [7.2, 7.05, 24.29], [1.05, 0.14, 0.0], [3.85, -2.56, 0.0], [2.86, 1.69, 1.21], [5.04, 0.48, 1.99], [5.04, 0.48, 23.87], [2.86, 1.69, 24.65], [3.21, 4.11, 0.0], [6.0, 1.41, 0.0], [5.01, 5.66, 1.21], [7.2, 4.45, 1.99], [7.2, 4.45, 23.87], [5.01, 5.66, 24.65], [5.36, 8.08, 0.0], [8.16, 5.38, 0.0], [7.16, 9.62, 1.21], [9.35, 8.41, 1.99], [9.35, 8.41, 23.87], [7.16, 9.62, 24.65], [2.15, 3.32, 2.96], [4.31, -0.4, 4.34], [1.45, -0.13, 5.76], [5.75, 0.13, 7.17], [2.88, 0.4, 8.58], [5.04, -3.33, 9.98], [4.31, 0.96, 11.36], [1.37, 1.1, 12.94], [4.3, 0.95, 14.52], [5.04, -3.33, 15.89], [2.87, 0.39, 17.29], [5.75, 0.12, 18.69], [1.44, -0.13, 20.1], [4.31, -0.4, 21.52], [2.14, 3.31, 22.9], [4.3, 7.28, 2.96], [6.47, 3.57, 4.34], [3.6, 3.84, 5.78], [7.91, 4.1, 7.16], [5.05, 4.37, 8.6], [7.21, 0.65, 9.96], [6.5, 4.84, 11.36], [3.64, 5.04, 12.94], [6.49, 4.85, 14.51], [7.19, 0.64, 15.86], [5.04, 4.36, 17.27], [7.9, 4.09, 18.7], [3.59, 3.84, 20.09], [6.46, 3.57, 21.52], [4.3, 7.28, 22.9], [6.46, 11.25, 2.96], [8.62, 7.54, 4.34], [5.76, 7.8, 5.77], [10.06, 8.06, 7.16], [7.19, 8.32, 8.57], [9.38, 4.6, 9.96], [8.54, 8.77, 11.37], [5.65, 9.01, 12.94], [8.54, 8.77, 14.49], [9.37, 4.6, 15.9], [7.18, 8.32, 17.29], [10.05, 8.06, 18.7], [5.75, 7.8, 20.09], [8.62, 7.54, 21.52], [6.45, 11.25, 22.9], [5.06, -2.06, 2.45], [2.14, 0.74, 3.43], [4.32, 2.17, 3.87], [4.31, -2.95, 4.85], [1.45, 2.44, 5.28], [3.6, 1.27, 6.25], [3.6, -1.27, 6.73], [5.74, -2.43, 7.7], [2.88, 2.97, 8.14], [2.9, -2.18, 9.12], [5.01, -0.78, 9.69], [2.15, 2.07, 10.49], [2.23, -0.51, 10.91], [6.26, -0.2, 13.18], [3.36, 2.59, 12.94], [4.99, -0.79, 16.21], [2.22, -0.51, 14.94], [2.13, 2.07, 15.38], [2.89, -2.19, 16.74], [2.87, 2.97, 17.72], [5.74, -2.44, 18.17], [3.6, -1.27, 19.14], [3.59, 1.27, 19.62], [1.45, 2.44, 20.58], [4.3, -2.95, 21.01], [4.32, 2.17, 21.99], [2.13, 0.74, 22.43], [5.06, -2.06, 23.41], [7.22, 1.9, 2.45], [4.29, 4.71, 3.43], [6.47, 6.14, 3.87], [6.46, 1.01, 4.86], [3.6, 6.41, 5.28], [5.75, 5.24, 6.24], [5.75, 2.7, 6.71], [7.9, 1.52, 7.66], [5.03, 6.91, 8.11], [5.04, 1.78, 9.06], [7.23, 3.22, 9.51], [4.22, 6.03, 10.56], [4.33, 3.5, 10.95], [6.5, 2.26, 11.7], [8.3, 3.82, 12.93], [5.58, 6.51, 12.92], [6.48, 2.3, 14.15], [4.31, 3.5, 14.93], [4.22, 6.02, 15.31], [7.22, 3.22, 16.35], [5.03, 1.78, 16.81], [5.02, 6.91, 17.74], [7.9, 1.52, 18.2], [5.75, 2.7, 19.15], [5.74, 5.24, 19.62], [3.6, 6.4, 20.58], [6.46, 1.01, 21.0], [6.47, 6.14, 22.0], [4.29, 4.71, 22.43], [7.22, 1.9, 23.41], [9.37, 5.87, 2.45], [6.44, 8.68, 3.43], [8.63, 10.11, 3.87], [8.62, 4.99, 4.84], [5.76, 10.37, 5.27], [7.91, 9.2, 6.24], [7.91, 6.66, 6.7], [10.07, 5.49, 7.67], [7.21, 10.88, 8.1], [7.2, 5.76, 9.07], [9.38, 7.19, 9.52], [6.45, 9.99, 10.47], [6.46, 7.44, 10.92], [8.68, 6.24, 11.7], [10.54, 7.8, 12.93], [7.6, 10.5, 12.92], [8.67, 6.23, 14.16], [6.47, 7.44, 14.94], [6.44, 9.98, 15.38], [9.37, 7.19, 16.34], [7.19, 5.75, 16.79], [7.2, 10.87, 17.76], [10.06, 5.49, 18.19], [7.9, 6.66, 19.16], [7.9, 9.2, 19.62], [5.76, 10.37, 20.59], [8.62, 4.98, 21.02], [8.63, 10.11, 22.0], [6.44, 8.68, 22.43], [9.37, 5.87, 23.41], [3.94, -1.45, 12.91]], "top_of_the_easiest_route_A": [[5.83, -1.08, 0.0], [2.89, -0.89, 1.57], [2.89, -0.89, 24.29], [7.98, 2.88, 0.0], [5.04, 3.08, 1.57], [5.04, 3.08, 24.29], [10.14, 6.85, 0.0], [7.2, 7.05, 1.57], [7.2, 7.05, 24.29], [1.05, 0.14, 0.0], [3.85, -2.56, 0.0], [2.86, 1.69, 1.21], [5.04, 0.48, 1.99], [5.04, 0.48, 23.87], [2.86, 1.69, 24.65], [3.21, 4.11, 0.0], [6.0, 1.41, 0.0], [5.01, 5.66, 1.21], [7.2, 4.45, 1.99], [7.2, 4.45, 23.87], [5.01, 5.66, 24.65], [5.36, 8.08, 0.0], [8.16, 5.38, 0.0], [7.16, 9.62, 1.21], [9.35, 8.41, 1.99], [9.35, 8.41, 23.87], [7.16, 9.62, 24.65], [2.13, 3.3, 2.95], [4.29, -0.41, 4.32], [1.41, -0.15, 5.75], [5.69, 0.1, 7.11], [2.81, 0.36, 8.52], [4.98, -3.35, 9.95], [4.01, 0.85, 11.26], [1.33, 1.1, 12.93], [4.29, 0.95, 14.53], [5.09, -3.28, 15.91], [2.92, 0.42, 17.31], [5.78, 0.15, 18.72], [1.47, -0.11, 20.11], [4.33, -0.39, 21.53], [2.16, 3.32, 22.92], [4.29, 7.27, 2.94], [6.45, 3.55, 4.32], [3.56, 3.82, 5.74], [7.86, 4.07, 7.14], [4.98, 4.32, 8.55], [7.17, 0.54, 9.74], [6.4, 4.85, 11.38], [3.51, 5.01, 12.91], [6.5, 4.88, 14.52], [7.25, 0.67, 15.96], [5.08, 4.39, 17.31], [7.94, 4.12, 18.74], [3.62, 3.86, 20.11], [6.49, 3.58, 21.54], [4.31, 7.29, 22.92], [6.44, 11.24, 2.94], [8.6, 7.52, 4.33], [5.72, 7.78, 5.73], [10.01, 8.04, 7.14], [7.15, 8.3, 8.56], [9.27, 4.58, 9.96], [8.58, 8.8, 11.34], [5.94, 9.06, 13.09], [8.72, 8.84, 14.51], [9.4, 4.64, 15.94], [7.24, 8.35, 17.3], [10.09, 8.09, 18.72], [5.78, 7.82, 20.11], [8.64, 7.55, 21.53], [6.47, 11.26, 22.92], [5.06, -2.07, 2.44], [2.12, 0.73, 3.42], [4.3, 2.16, 3.86], [4.28, -2.97, 4.83], [1.42, 2.42, 5.26], [3.56, 1.25, 6.22], [3.56, -1.3, 6.68], [5.7, -2.47, 7.65], [2.84, 2.92, 8.09], [2.82, -2.21, 9.05], [4.99, -0.77, 9.49], [2.02, 2.06, 10.44], [2.03, -0.54, 10.87], [4.33, -1.66, 11.71], [3.37, 2.55, 12.92], [4.47, -1.6, 14.12], [2.21, -0.45, 14.94], [2.18, 2.08, 15.38], [5.11, -0.7, 16.34], [2.93, -2.15, 16.8], [2.92, 2.98, 17.77], [5.78, -2.41, 18.2], [3.63, -1.25, 19.17], [3.62, 1.29, 19.64], [1.47, 2.46, 20.6], [4.33, -2.94, 21.03], [4.33, 2.18, 22.0], [2.15, 0.75, 22.44], [5.07, -2.06, 23.42], [7.21, 1.9, 2.44], [4.27, 4.7, 3.42], [6.46, 6.13, 3.85], [6.43, 1.0, 4.83], [3.57, 6.39, 5.26], [5.72, 5.2, 6.21], [5.71, 2.67, 6.7], [7.87, 1.52, 7.58], [5.01, 6.85, 8.04], [4.98, 1.76, 9.06], [7.09, 3.13, 9.64], [4.22, 6.01, 10.52], [4.35, 3.42, 10.94], [8.24, 3.7, 12.82], [5.36, 6.6, 12.97], [6.55, 2.35, 14.34], [4.33, 3.52, 14.91], [4.32, 6.06, 15.34], [7.28, 3.27, 16.42], [5.07, 1.83, 16.82], [5.08, 6.93, 17.78], [7.94, 1.54, 18.23], [5.78, 2.72, 19.17], [5.78, 5.25, 19.64], [3.63, 6.42, 20.6], [6.48, 1.03, 21.03], [6.49, 6.15, 22.0], [4.3, 4.72, 22.44], [7.23, 1.91, 23.42], [9.36, 5.87, 2.44], [6.43, 8.67, 3.42], [8.61, 10.1, 3.86], [8.59, 4.97, 4.84], [5.73, 10.36, 5.25], [7.86, 9.18, 6.23], [7.86, 6.64, 6.7], [10.0, 5.47, 7.65], [7.13, 10.85, 8.1], [7.11, 5.71, 9.08], [9.29, 7.16, 9.5], [6.31, 9.93, 10.53], [6.41, 7.43, 10.97], [8.59, 6.21, 11.71], [10.48, 7.8, 12.85], [7.79, 10.52, 12.95], [8.71, 6.24, 14.16], [6.54, 7.45, 14.94], [6.49, 10.02, 15.4], [9.42, 7.21, 16.36], [7.22, 5.78, 16.81], [7.24, 10.9, 17.79], [10.09, 5.52, 18.22], [7.94, 6.68, 19.17], [7.94, 9.22, 19.64], [5.78, 10.39, 20.61], [8.64, 5.0, 21.04], [8.64, 10.12, 22.0], [6.46, 8.69, 22.44], [9.38, 5.88, 23.43], [6.4, 1.2, 12.14]]}, "run_times": ["search for forms and paths on the learned potential PET-MAD (161 atoms): 1,019 s on 16 vCPUs (Intel Xeon).", "force constants on the learned potential PET-MAD, from which DFT's optimiser starts, 4 runs (161 atoms): 35 to 167 s each on 8 vCPUs (AMD EPYC, Intel Xeon).", "r²SCAN relaxations of forms, paths and saddles in the DFT code, 5 runs (161 atoms): 12 to 83 s each on one H100.", "search for forms and paths on the learned potential PET-MAD, 9 runs (80 to 161 atoms): 2 to 217 s each on 8 vCPUs (AMD EPYC, Intel Xeon).", "r²SCAN single point, with a search for lower electronic states, in the DFT code, 6 runs (161 to 432 atoms): 29 to 61 s each on one H100.", "PBEsol stresses of the perfect crystal, for its lattice, in the DFT code (3 atoms): 22 s on 16 vCPUs (AMD EPYC).", "PBEsol single point, with a search for lower electronic states, in the DFT code, 4 runs (161 to 432 atoms): 21 to 29 s each on one H100.", "RPBE stresses of the perfect crystal, for its lattice, in the DFT code (3 atoms): 25 s on 16 vCPUs (AMD EPYC).", "RPBE single point, with a search for lower electronic states, in the DFT code, 5 runs (161 to 432 atoms): 17 to 31 s each on one H100.", "r²SCAN single point, with a search for lower electronic states, in the DFT code (162 atoms): 24 s on one H200.", "PBEsol single point, with a search for lower electronic states, in the DFT code (162 atoms): 15 s on one H200.", "r²SCAN relaxations of forms, paths and saddles in the DFT code, 4 runs (80 atoms): 118 to 373 s each on 8 vCPUs (AMD EPYC 9755).", "r²SCAN single point, with a search for lower electronic states, in the DFT code, 5 runs (80 to 81 atoms): 194 to 396 s each on 8 vCPUs (AMD EPYC, AMD EPYC 9755).", "PBEsol single point, with a search for lower electronic states, in the DFT code, 4 runs (80 to 81 atoms): 87 to 201 s each on 8 vCPUs (AMD EPYC, AMD EPYC 9755).", "RPBE single point, with a search for lower electronic states, in the DFT code, 4 runs (80 to 81 atoms): 119 to 182 s each on 8 vCPUs (AMD EPYC, AMD EPYC 9755).", "r²SCAN relaxation (80 atoms): 73 s on 8 vCPUs (AMD EPYC 9755).", "r²SCAN relaxation (431 atoms): 14 s on one H100."]}